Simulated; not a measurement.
{"material": "amorphous Si₈₆P₁₄ oxide", "nominal_atomic_percent": {"O": 67.43, "P": 4.56, "Si": 28.01}, "how_its_cells_were_made": "The learned potential PET-MAD-S 1.6 cooled 6 melts of about 99 atoms (starting temperature 4200 to 4500 K) at 92 to 99 K/ps, with its pressure corrected to DFT's, to 45% of their starting temperature, and then to 300 K in a few ps. VASP, in r²SCAN+rVV10 without spin, then relaxed each glass's atoms and volume at 0 K. Springs kept the hot anions from pairing. So fast a quench leaves more disorder than a real glass has, and the composition may really crystallise or unmix.", "cell": "Number 5 of 6. One cell's values scatter about the glass's.", "atoms_in_the_cell": {"O": 66, "P": 4, "Si": 28}, "structure": {"method": "A learned potential's quench, last relaxed in r²SCAN+rVV10 by our DFT code.", "cubic_cell_side_angstrom": 11.729, "positions_angstrom": {"O": [[11.65, 11.57, 5.73], [5.1, 7.16, 8.3], [2.08, 6.5, 11.72], [4.99, 10.17, 1.33], [10.41, 9.85, 8.01], [10.0, 11.12, 0.37], [0.09, 0.98, 8.12], [3.76, 7.2, 4.86], [6.56, 0.76, 5.79], [3.88, 2.38, 4.79], [1.4, 3.89, 7.65], [0.87, 11.56, 0.75], [0.54, 7.73, 1.88], [6.27, 7.07, 4.73], [8.62, 4.35, 7.56], [8.17, 9.19, 0.02], [1.17, 1.99, 1.73], [0.32, 3.96, 3.17], [6.18, 5.14, 8.85], [2.68, 8.95, 0.84], [11.51, 5.95, 10.7], [11.27, 1.31, 10.71], [5.94, 11.53, 3.43], [11.66, 2.8, 5.87], [0.01, 5.37, 5.84], [6.09, 9.78, 5.39], [1.82, 6.32, 8.29], [4.12, 11.56, 5.25], [11.0, 8.83, 4.16], [9.37, 9.31, 2.25], [2.87, 11.41, 2.06], [9.33, 6.24, 5.87], [1.79, 4.42, 10.03], [0.21, 11.21, 3.05], [8.4, 8.65, 4.69], [2.76, 3.69, 2.63], [9.47, 0.22, 9.27], [7.66, 2.08, 7.89], [2.26, 4.3, 5.21], [1.08, 4.24, 0.79], [9.75, 4.05, 4.55], [8.03, 3.55, 9.96], [2.19, 0.91, 6.49], [1.46, 7.71, 4.29], [8.37, 11.3, 7.07], [3.64, 4.59, 8.48], [6.53, 9.0, 2.94], [10.02, 2.7, 8.66], [8.09, 9.66, 9.17], [10.81, 6.36, 3.61], [2.94, 6.91, 2.45], [9.66, 7.75, 10.24], [7.0, 7.49, 10.23], [0.27, 8.17, 9.19], [1.95, 0.97, 3.86], [7.57, 11.09, 1.52], [3.37, 9.18, 3.35], [9.59, 10.98, 4.28], [10.38, 6.17, 8.32], [9.1, 1.84, 5.82], [0.05, 10.51, 10.23], [7.85, 6.91, 7.86], [5.0, 5.38, 6.4], [4.59, 4.89, 3.98], [1.18, 10.41, 7.79], [10.67, 1.56, 3.85]], "P": [[1.26, 3.46, 2.16], [2.9, 7.77, 3.75], [8.51, 3.2, 8.64], [2.11, 4.92, 8.58]], "Si": [[3.47, 9.99, 1.81], [5.7, 11.35, 5.02], [6.6, 6.73, 8.89], [0.02, 7.64, 3.43], [3.38, 3.78, 4.16], [9.53, 9.44, 3.85], [10.41, 5.48, 4.92], [4.85, 5.55, 7.99], [9.06, 5.93, 7.42], [0.1, 9.73, 8.81], [8.85, 10.23, 1.02], [8.26, 8.52, 10.32], [3.0, 1.0, 5.06], [0.91, 4.07, 6.08], [10.94, 7.01, 9.59], [10.28, 2.6, 5.01], [1.39, 0.39, 2.29], [10.68, 1.31, 9.21], [11.03, 0.03, 4.25], [11.43, 11.56, 11.43], [5.01, 6.1, 4.97], [7.93, 1.07, 6.61], [6.8, 8.61, 4.49], [6.28, 10.47, 2.27], [9.07, 10.67, 8.37], [2.0, 7.54, 1.19], [1.12, 5.27, 11.26], [0.87, 0.11, 7.01]]}}, "density": {"method": "The volume that VASP's r²SCAN+rVV10 gave after the learned potential's quench.", "known_error": "It was 4% from the measured density (root mean square) in 45 oxide glasses and dense films.", "caution": "Some of these results are doubtful; see the notes after them.", "g_per_cm3": 2.02, "notes_on_the_results": {"caution": ["In this cell, 15% of the volume lies over 2.2 Å from any atom, where another cell of this glass has 3%. Such holes can put the density, the conductivity and the dielectric constants far under a dense film's."]}}, "thermal_conductivity": {"method": "Calculated by the harmonic theory of Allen and Feldman, in r²SCAN+rVV10 without spin, by our plane-wave PAW DFT code. That relaxed the cell's atoms again at its volume, to 0.003 eV/Å, and found its force constants by perturbation theory, at 500 eV and Γ. They were interpolated to 4×4×4 wavevectors, with the long-ranged forces of the Born charges. A mode's diffusivity sums its couplings to the others by the heat flux, and we gave that sum's delta function a Gaussian's standard deviation of 1.6 meV, which is four spacings of the lower half of the modes. The modes have Bose–Einstein statistics, and the structure is frozen at every temperature. Anharmonicity, the long free paths of sound waves, any electrons' heat and a film's interfaces are left out.", "known_error": "It usually reads low, and it failed its check on films. For about 55 bulk oxide glasses at room temperature, it gave a median 0.8 of the measured value, and 0.65 to 1.1 for eight in ten. About a quarter of those were measured as diffusivities, which we multiplied by our own heat capacities. For 19 oxide and nitride films the median was 0.8 too, but that range was 0.5 to 1.6, and it predicted the changes between one laboratory's films no better than assuming none. In–Zn and In–Ga–Zn oxides read 0.45 to 0.75, and no oxide of Hf or Zr could be checked. Other temperatures are nearly unchecked, and the cold values can be much lower still, as Si₃N₄'s was at 100 K.", "at_300_k_w_per_m_k": 0.711, "along_x_y_and_z_at_300_k_w_per_m_k": [0.723, 0.717, 0.693], "by_temperature_w_per_m_k": {"100 K": 0.345, "150 K": 0.483, "200 K": 0.582, "250 K": 0.655, "300 K": 0.711, "400 K": 0.79, "500 K": 0.84, "600 K": 0.873}}, "dielectric_response": {"method": "Perturbation theory in r²SCAN+rVV10 by our DFT code, on a shifted 2×2×2 mesh, with the ions' part from the harmonic modes at Γ. One soft mode can dominate that part in a cell.", "known_error": "These weren't themselves checked against measurements. In 356 oxide cells both constants were a median 2% above those of a method in VASP, whose static constant erred by about 25% against measured oxides. That one was 1.6 to 1.8 times too high for five of nine films with much La or Zr, and only 0.4 to 0.6 of the four highest measured constants, those of Nb₂O₅, SrTa₂O₆, LaLuO₃ and a bismuth borate.", "electronic_dielectric_constant": 2.01, "static_dielectric_constant": 3.56, "mean_born_charges_e": {"O": -1.53, "P": 3.32, "Si": 3.14}}, "run_times": ["r²SCAN+rVV10 relaxation, perturbation theory with a field and Allen–Feldman sums in our DFT code (98 atoms): 711 s on 16 vCPUs (AMD EPYC)."]}